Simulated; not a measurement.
{"formula": "CdZnGe2P4", "space_group": "I-4", "property": "refractive index and optical absorption", "method": {"name": "r²SCAN by independent particles, moved to HSE06's gap, without excitons, local fields, phonons or spin–orbit coupling", "program": "dft", "known_error": "In our tests on 54 crystals with direct gaps over 1.2 eV, it missed the refractive index measured below the gap by 3% on average, while Abbe numbers were about a quarter too high, and absorption near the edge was often only half the measured."}, "notes": ["The onsets share the error of HSE06's gap. In our tests on 150 semiconductors to which it gave 1 to 4 eV, HSE06 missed the measured gap by 0.3 eV on average, and was up to about 1 eV too narrow in ionic ones.", "The remaining notes are on the crystal's structure and ground state.", "The gap in r²SCAN is typically 20 to 30% too narrow, by our tests."], "caution": "Some of these results are doubtful; see the notes after them.", "structure": {"cell": {"a": 5.594, "c": 10.818}, "sites": [["Cd", "2a", 0, 0, 0], ["Zn", "2c", 0, 0.5, 0.25], ["Ge", "2b", 0, 0, 0.5], ["Ge", "2d", 0, 0.5, 0.75], ["P", "8g", 0.2311, 0.2379, 0.6302]], "relaxed_in": "r²SCAN", "starting_structure": "a calculated one from the Open Quantum Materials Database"}, "values": {"refractive_index_at_long_wavelengths": 3.16, "electronic_permittivity": 9.98, "refractive_index_at_589_nm": 3.72, "refractive_index_at_589_nm_by_polarisation": {"across c": 3.69, "along c": 3.77}, "birefringence_at_long_wavelengths": 0.025, "birefringence_at_589_nm": 0.077, "abbe_number": null, "onset_of_direct_absorption_at_1_per_μm_eV": 1.99, "onset_above_band_gap_eV": 0.15, "onset_of_direct_absorption_at_10_per_μm_eV": 2.59, "direct_absorption_at_589_nm_per_μm": 2.1, "efficiency_of_an_ideal_solar_cell_0.5_μm_thick_by_direct_absorption_percent": 20.9}, "ground_state": {"method": "r²SCAN", "program": "dft", "energy_above_hull_meV_per_atom": 12, "magnetic_order": "none"}, "notes_on_the_results": {"notes": ["Every transition is moved up by 0.48 eV, which makes the least direct gap 1.91 eV, as in HSE06. The band gap in HSE06 is 1.85 eV, and without phonons nothing is absorbed between the two.", "The transition across r²SCAN's least direct gap, at Γ, is allowed: its Kane energy 2|p|²/m is 3.6 eV, as a mean over polarisations (0.00 across c and 11 along c). Another strong transition lies only 0.07 eV higher, and isn't counted.", "The polarisations' onsets lie close together: their spread, from where one reaches 1 per μm to where all do, is 0.07 eV.", "Up to 9 eV, the mean ε₂, smoothed, has a peak of 16 at 5.2 eV.", "Light of 589 nm lies above the direct gap, so the index there is the real part of a complex one, which we haven't tested and which can change fast with the wavelength. The mean index rises by 0.5623 from 656 to 486 nm, for an Abbe number of 4.8, which doesn't count, since the crystal absorbs at or near those wavelengths.", "Sunlight (AM1.5G) offers 18.4 mA/cm² above the band gap of 1.85 eV, of which a film 500 nm thick on a mirror, with no reflection at its front, absorbs 14.8. With only the radiative loss of a perfect absorber with that gap, a film's efficiency would be 20.9%."]}, "run_times": {"this_property": ["HSE06 single point with band energies (8 atoms, 5×5×5 k-mesh, bands at 2 k-points): 68 s on 16 vCPUs (AMD EPYC).", "r²SCAN single point with independent-particle optics, 2 runs (8 atoms, 5×5×5 k-mesh): 15 s (1 k-point for the optics, 12 empty bands) and 94 s (33 empty bands) on 4 vCPUs (AMD EPYC).", "Together these used 25 vCPU-minutes."]}}